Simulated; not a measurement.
{"formula": "CsAgTe2", "space_group": "C2/m", "property": "effective masses", "method": {"name": "r²SCAN+rVV10 without spin–orbit coupling or phonons, as the bare bands' conductivity masses, averaged over each edge's carriers at 300 K", "program": "The DFT code and BoltzTraP2 26.3.1"}, "notes": ["A carrier's mass is the harmonic mean over directions.", "The distance to the next band is the least at one k-point, among the states within 0.1 eV of the edge.", "Spin–orbit coupling on its heavy atoms can change the masses markedly.", "Coordinates of k are in the reciprocal axes of the conventional cell.", "The remaining notes are on the crystal's structure and ground state.", "r²SCAN+rVV10 puts Cu's and Ag's filled d levels too high, so such a compound's gap is typically 0.6 to 1.1 eV too narrow, and can close.", "With spin–orbit coupling a gap in r²SCAN+rVV10 is usually too narrow, so it needn't be nearer the real one than the gap without."], "caution": "Some of these results are doubtful; see the notes after them.", "values": {"electron_mass_mₑ": 0.42, "electron_masses_by_direction_mₑ": {"at 19° from the normal to the bc plane": 0.18, "along b": 1.1, "at 19° from c": 1.7}, "electron_density_of_states_mass_mₑ": 1.0, "effective_density_of_conduction_states_at_300_K_per_cm3": 2.6e+19, "conduction_bottom_at": "near k = (0.65, 0, 0.28)", "distance_to_the_next_conduction_band_eV": 0.8, "hole_mass_mₑ": 0.43, "hole_masses_by_direction_mₑ": {"at 5° from [101]": 0.18, "at 15° from [10−1]": 1.1, "along b": 1.8}, "hole_density_of_states_mass_mₑ": 0.74, "effective_density_of_valence_states_at_300_K_per_cm3": 1.6e+19, "valence_top_at": "zone-boundary point k = (1, 0, 0)", "distance_to_the_next_valence_band_eV": 0.12}, "structure": {"cell": {"a": 10.73, "b": 7.267, "c": 7.527, "beta": 96.12}, "sites": [["Cs", "4i", 0.2197, 0, 0.6982], ["Ag", "4g", 0, 0.2998, 0], ["Te", "4i", 0.1319, 0, 0.179], ["Te", "4i", 0.3929, 0, 0.2716]], "relaxed_in": "r²SCAN+rVV10", "starting_structure": "a calculated one from the Alexandria database"}, "ground_state": {"method": "r²SCAN+rVV10", "program": "dft", "energy_above_hull_meV_per_atom": 20, "magnetic_order": "none"}, "notes_on_the_results": {"notes": ["The gap of these bands, 0.40 eV, is well under HSE06's with spin–orbit coupling, 0.69, so a light band's mass is probably too light."], "on_the_method": {"known_error": "These bands' gap is far from HSE06's, which our tests don't cover, and a light band's mass can then be off by a factor of two or more."}}, "run_times": {"this_property": ["r²SCAN+rVV10 single point with band energies, 6 runs (8 atoms, 84 k-points): from 12 s (bands at 57 k-points) to 23 s (bands at 320 k-points) on 16 vCPUs (Intel Xeon), summing to 2.0 min.", "r²SCAN+rVV10 single point with band energies (8 atoms, 84 k-points, bands at 1 k-point): 16 s on 4 vCPUs (Intel Xeon).", "BoltzTraP2, band interpolation and Boltzmann transport (8 atoms, 3 bands, 699 irreducible k-points): 26 s on 4 vCPUs (AMD EPYC).", "Together these used 35 vCPU-minutes."]}}